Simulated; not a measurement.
{"material": "LuSi on InAlAs₂(001)", "family": "metallic compounds on III–V and II–VI semiconductors", "design": {"semiconductor": "InAlAs2", "face": "(001)", "contact": "LuSi"}, "name": "LuSi on InAlAs₂(001)", "semiconductor": "InAlAs2", "semiconductor_face": "(001)", "contact": "LuSi", "contact_structure": "CrB type", "contact_space_group": "Cmcm", "spin": "none, so any magnetic order is left out", "terminating_element": null, "segregated_element": null, "method": "Periodic cells of alternating semiconductor and contact, each with two interfaces and its own orientation of the contact, which takes the strain. The learned potential PET-MAD chose each cell's endings and arrangement. Our DFT code then relaxed all but the semiconductor's middle in r²SCAN (PAW, 480 eV). A barrier joins r²SCAN's Fermi level to the bulk's HSE06 band edges through the electrostatic potential in that middle, with spin–orbit coupling in the valence edge. It and the interface energy are means of the cell's two interfaces. The interface energy is against the bulk semiconductor and the strained contact, whose strain energy is the learned potential's, at the chemical potentials given, which are in the middle of any range that is left free, and against the pure element for any added atoms. That with no reservoir has each cell at the potentials that favour it least, of those that the two crystals allow with the difference between the two mixed elements held as given. A relaxation has settled once its forces are under 0.12 eV/Å and the next step promises under 0.03 eV, or once they are under 0.35 eV/Å and two steps have gained under 0.03 eV.", "check_against_measurements": {"summary": "This method failed its comparison with measurements on such contacts. Against 47 published barriers of cleanly laid contacts on III–V crystals, nearly all pure metals and two on an antimony-covered face, it was 0.30 eV off (root mean square), and 0.19 eV too low on average. The difference between two contacts on one crystal was 0.22 eV off, which is worse than the 0.17 eV of predicting none, though the difference between two semiconductors under one metal did beat that. These compounds, the ordered alloys and interface energies are unchecked. So these values are this method's, and aren't known to be a real contact's.", "properties": {}}, "known_limit": "Where our DFT code holds a lanthanide's 4f shell in the core, it uses pslibrary's PAW files with an added f projector. That projector was set by agreement with VASP, so a repeat in VASP isn't wholly independent.", "notes": ["arsenic's chemical potential is against its layers as r²SCAN relaxed them, which lie much further apart than in grey arsenic", "the 4f electrons of Lu are held in the core, as for a trivalent atom", "every interface is clean and at 0 K; the search lets the outer 3 to 4 Å of each crystal mix, which for a reactive metal can take up most or all of the contact, as that may be only 11 Å thick", "the search is short and can miss the lowest arrangement, and the barriers have no image lowering or band bending", "the k-mesh is shifted to leave out the zone's centre, so states at a band's very edge aren't sampled; a negative barrier means that the Fermi level lies in the band, and its size is rough", "VASP supplied the band edges' small steps from the k-mesh to the true extrema, and the spin–orbit shift", "the two mixed elements' chemical potentials differ as the energies of formation of InAs and AlAs do, or as nearly as the contact allows", "InAlAs₂ is an ordered crystal, which stands for the alloy with equal parts"], "caution": "Some of these results are doubtful; see the notes after them.", "electron_barrier_eV": 0.19, "hole_barrier_eV": 1.17, "hse06_band_gap_eV": 1.36, "interface_energy_J_per_m2": -0.0, "interface_energy_with_no_reservoir_J_per_m2": 1.01, "values_are": "means over the cells", "cells_without_a_result": 0, "barrier_standard_error_eV": 0.16, "barrier_standard_error_is": "from these cells' scatter", "chemical_potentials_against_the_elements_eV": {"In": -0.37, "Al": -0.85, "As": -0.37, "Lu": -0.87, "Si": -0.87}, "cells": [{"contact_face": "(110)", "contact_strains_percent": [0.8, -0.9], "area_angstrom2": 103.6, "formula": "Al23As54In24Lu43Si30", "electron_barrier_eV": 0.36, "hole_barrier_eV": 1.0, "interface_energy_J_per_m2": -0.04, "rough_electron_barriers_at_the_semiconductors_upper_and_lower_faces_from_the_field_in_its_middle_eV": [0.24, 0.47], "k_mesh": [4, 2, 1], "largest_force_eV_per_angstrom": 0.219, "relaxation_settled": false, "thickest_mixed_layer_angstrom": 2.1, "contact_atoms": 73, "contact_atoms_over_3.6_angstrom_from_the_semiconductors": 49, "structure_from_the_learned_potential": {"lattice_angstrom": [[4.156, 8.311, 0.0], [-8.311, 8.311, 0.0], [-0.248, 0.866, 39.258]], "species": ["Si", "Si", "Si", "Si", "Si", "Si", "Si", "Si", "Si", "Si", "Lu", "Lu", "Lu", "Lu", "Lu", "Lu", "Lu", "Lu", "Lu", "Lu", "As", "As", "As", "As", "As", "As", "In", "Lu", "Lu", "In", "In", "In", "In", "In", "As", "As", "As", "As", "As", "As", "Al", "Al", "Al", "Al", "Al", "Al", "As", "As", "As", "As", "As", "As", "In", "In", "In", "In", "In", "In", "As", "As", "As", "As", "As", "As", "Al", "Al", "Al", "Al", "Al", "Al", "As", "As", "As", "As", "As", "As", "In", "In", "In", "In", "In", "In", "As", "As", "As", "As", "As", "As", "Al", "Al", "Al", "Al", "Al", "Al", "As", "As", "As", "As", "As", "As", "In", "In", "In", "In", "In", "In", "As", "As", "As", "As", "As", "As", "Al", "Al", "Al", "Al", "Lu", "Lu", "Al", "As", "As", "As", "As", "As", "As", "Lu", "Lu", "Lu", "Lu", "Lu", "Lu", "Lu", "Lu", "Lu", "Si", "Si", "Si", "Si", "Si", "Si", "Si", "Si", "Si", "Si", "Lu", "Lu", "Lu", "Lu", "Lu", "Lu", "Lu", "Lu", "Lu", "Lu", "Si", "Si", "Si", "Si", "Si", "Si", "Si", "Si", "Si", "Si", "Lu", "Lu", "Lu", "Lu", "Lu", "Lu", "Lu", "Lu", "Lu", "Lu"], "cartesian_positions_angstrom": [[-1.317, 12.194, -16.185], [-2.089, 5.564, -16.184], [-4.632, 10.527, -16.149], [-7.959, 8.841, -16.124], [1.237, 7.196, -16.119], [-4.424, 6.005, -15.524], [-1.078, 7.684, -15.468], [-3.627, 12.673, -15.456], [-6.952, 10.993, -15.471], [2.212, 9.325, -15.441], [-5.628, 8.382, -14.601], [-3.128, 3.46, -14.692], [-2.35, 10.08, -14.574], [0.181, 5.112, -14.54], [-4.81, 15.081, -14.429], [-1.889, 13.446, -13.377], [-2.715, 6.707, -13.362], [-5.244, 11.696, -13.344], [-0.2, 1.74, -13.287], [0.595, 8.446, -13.225], [-0.657, 11.046, -12.741], [-1.549, 4.229, -12.642], [1.843, 5.784, -12.413], [-7.232, 7.626, -12.408], [-4.045, 9.169, -12.486], [-1.768, 8.698, -11.554], [-6.193, 10.022, -10.798], [-3.686, 4.078, -10.77], [0.248, 4.218, -10.66], [2.226, 9.799, -10.422], [-2.177, 14.203, -10.325], [2.203, 7.011, -10.072], [-2.094, 6.52, -10.101], [-2.248, 10.974, -10.043], [0.109, 2.085, -8.714], [0.087, 10.465, -8.69], [-4.258, 6.199, -8.588], [0.063, 6.209, -8.59], [-4.395, 10.352, -8.705], [-4.113, 14.528, -8.59], [-0.009, 12.455, -7.195], [-4.14, 8.342, -7.284], [-4.258, 12.41, -7.282], [0.087, 0.022, -7.278], [-0.027, 4.094, -7.213], [0.043, 8.375, -7.274], [-2.14, 12.444, -5.936], [-6.188, 8.318, -5.9], [-6.275, 12.466, -5.887], [2.13, 8.326, -5.947], [-2.091, 4.159, -5.888], [-2.049, 8.317, -5.949], [-2.078, 10.389, -4.298], [-6.233, 6.233, -4.298], [-6.233, 10.389, -4.298], [2.078, 6.233, -4.298], [2.078, 10.389, -4.298], [-2.078, 6.233, -4.298], [0.0, 10.389, -2.695], [-4.156, 6.233, -2.695], [-4.156, 10.389, -2.695], [-4.156, 14.545, -2.695], [0.0, 2.078, -2.695], [0.0, 6.233, -2.695], [0.0, 12.467, -1.348], [-4.156, 8.311, -1.348], [-4.156, 12.467, -1.348], [0.0, 0.0, -1.348], [0.0, 4.156, -1.348], [0.0, 8.311, -1.348], [-2.078, 12.467, 0.0], [-6.233, 8.311, 0.0], [-6.233, 12.467, 0.0], [2.078, 8.311, 0.0], [-2.078, 4.156, 0.0], [-2.078, 8.311, 0.0], [-2.078, 10.389, 1.603], [-6.233, 6.233, 1.603], [-6.233, 10.389, 1.603], [2.078, 6.233, 1.603], [2.078, 10.389, 1.603], [-2.078, 6.233, 1.603], [0.0, 10.389, 3.206], [-4.156, 6.233, 3.206], [-4.156, 10.389, 3.206], [-4.156, 14.545, 3.206], [0.0, 2.078, 3.206], [0.0, 6.233, 3.206], [0.0, 12.467, 4.554], [-4.156, 8.311, 4.554], [-4.156, 12.467, 4.554], [0.0, 0.0, 4.554], [0.0, 4.156, 4.554], [0.0, 8.311, 4.554], [-2.099, 12.444, 5.974], [-6.232, 8.309, 5.949], [-6.196, 12.382, 5.905], [2.077, 8.29, 5.893], [-2.093, 4.088, 5.875], [-2.081, 8.434, 5.892], [-2.259, 6.267, 7.27], [2.003, 6.167, 7.412], [-2.03, 2.023, 7.521], [-2.122, 14.54, 7.557], [-6.07, 10.36, 7.593], [-2.104, 10.412, 7.674], [-0.206, 6.15, 8.838], [0.077, 2.143, 9.077], [0.083, 10.512, 9.209], [-4.124, 6.282, 9.08], [-4.3, 14.72, 9.283], [-4.106, 10.294, 9.395], [-3.287, 4.322, 10.365], [-0.532, 4.17, 10.351], [-4.358, 12.5, 10.441], [-8.062, 8.607, 10.627], [1.412, 6.929, 10.712], [-4.1, 7.958, 11.255], [0.155, 9.731, 11.509], [1.82, 4.309, 11.69], [2.481, 9.054, 12.246], [-1.059, 7.654, 12.277], [-6.517, 8.492, 12.485], [-3.989, 5.502, 12.513], [-3.23, 12.506, 12.574], [-4.496, 14.96, 13.355], [-2.802, 3.314, 13.412], [-2.033, 10.146, 13.446], [0.203, 5.217, 13.5], [-5.142, 11.592, 14.361], [0.078, 1.639, 14.373], [0.808, 8.375, 14.478], [-1.633, 13.433, 14.557], [-2.547, 6.735, 14.547], [-3.775, 9.148, 15.441], [2.108, 5.8, 15.493], [-0.383, 10.813, 15.543], [-1.229, 4.106, 15.545], [-7.062, 7.465, 15.625], [3.115, 7.962, 16.105], [-2.762, 11.277, 16.129], [-6.067, 9.599, 16.144], [-0.241, 6.327, 16.154], [-3.536, 4.637, 16.196], [-3.944, 13.665, 17.191], [1.906, 10.346, 17.164], [-4.754, 7.043, 17.23], [1.063, 3.708, 17.144], [-1.456, 8.719, 17.165], [1.494, 7.007, 18.265], [-1.013, 11.989, 18.283], [-7.657, 8.653, 18.305], [-1.816, 5.347, 18.296], [-4.34, 10.315, 18.286], [0.285, 9.419, 19.316], [-2.218, 14.392, 19.35], [-0.54, 2.769, 19.318], [-3.031, 7.761, 19.34], [-5.549, 12.725, 19.326], [-2.039, 9.911, 19.916], [-4.547, 14.88, 19.928], [-2.865, 3.251, 19.909], [-5.368, 8.234, 19.933], [0.462, 4.923, 19.921], [-3.269, 12.316, 20.982], [2.564, 8.999, 20.979], [-4.073, 5.671, 20.98], [-6.587, 10.65, 20.998], [-0.729, 7.35, 20.988], [2.165, 5.636, 22.092], [-0.317, 10.621, 22.058], [-6.991, 7.294, 22.078], [-1.146, 3.968, 22.056], [-3.635, 8.968, 22.062]]}, "structure_relaxed_in_r2scan": {"lattice_angstrom": [[4.156, 8.311, 0.0], [-8.311, 8.311, 0.0], [-0.142, 0.723, 39.405]], "species": ["Si", "Si", "Si", "Si", "Si", "Si", "Si", "Si", "Si", "Si", "Lu", "Lu", "Lu", "Lu", "Lu", "Lu", "Lu", "Lu", "Lu", "Lu", "As", "As", "As", "As", "As", "As", "In", "Lu", "Lu", "In", "In", "In", "In", "In", "As", "As", "As", "As", "As", "As", "Al", "Al", "Al", "Al", "Al", "Al", "As", "As", "As", "As", "As", "As", "In", "In", "In", "In", "In", "In", "As", "As", "As", "As", "As", "As", "Al", "Al", "Al", "Al", "Al", "Al", "As", "As", "As", "As", "As", "As", "In", "In", "In", "In", "In", "In", "As", "As", "As", "As", "As", "As", "Al", "Al", "Al", "Al", "Al", "Al", "As", "As", "As", "As", "As", "As", "In", "In", "In", "In", "In", "In", "As", "As", "As", "As", "As", "As", "Al", "Al", "Al", "Al", "Lu", "Lu", "Al", "As", "As", "As", "As", "As", "As", "Lu", "Lu", "Lu", "Lu", "Lu", "Lu", "Lu", "Lu", "Lu", "Si", "Si", "Si", "Si", "Si", "Si", "Si", "Si", "Si", "Si", "Lu", "Lu", "Lu", "Lu", "Lu", "Lu", "Lu", "Lu", "Lu", "Lu", "Si", "Si", "Si", "Si", "Si", "Si", "Si", "Si", "Si", "Si", "Lu", "Lu", "Lu", "Lu", "Lu", "Lu", "Lu", "Lu", "Lu", "Lu"], "cartesian_positions_angstrom": [[-1.356, 12.267, -16.209], [-2.151, 5.619, -16.208], [-4.7, 10.594, -16.215], [-8.017, 8.903, -16.169], [1.183, 7.26, -16.159], [-4.464, 6.103, -15.509], [-1.143, 7.734, -15.478], [-3.682, 12.752, -15.489], [-7.022, 11.051, -15.515], [2.156, 9.403, -15.482], [-5.718, 8.48, -14.582], [-3.202, 3.536, -14.637], [-2.429, 10.148, -14.604], [0.13, 5.185, -14.538], [-4.854, 15.151, -14.448], [-1.936, 13.483, -13.364], [-2.746, 6.855, -13.213], [-5.317, 11.747, -13.384], [-0.278, 1.777, -13.273], [0.597, 8.471, -13.22], [-0.744, 11.022, -12.733], [-1.565, 4.264, -12.658], [1.817, 5.794, -12.409], [-7.294, 7.634, -12.378], [-4.144, 9.433, -12.58], [-1.298, 8.331, -11.348], [-6.256, 9.976, -10.893], [-3.659, 4.019, -10.791], [0.225, 4.225, -10.626], [2.204, 9.761, -10.373], [-2.092, 14.11, -10.357], [2.259, 6.993, -10.067], [-2.072, 6.371, -9.927], [-2.223, 10.63, -10.26], [0.1, 2.092, -8.677], [0.095, 10.457, -8.649], [-4.266, 6.214, -8.486], [0.148, 6.154, -8.499], [-4.374, 10.332, -8.752], [-4.035, 14.505, -8.589], [0.013, 12.448, -7.173], [-4.133, 8.365, -7.27], [-4.206, 12.382, -7.326], [0.098, 0.008, -7.282], [0.02, 4.063, -7.16], [0.054, 8.362, -7.281], [-2.125, 12.439, -5.92], [-6.187, 8.319, -5.88], [-6.208, 12.456, -5.875], [2.14, 8.319, -5.932], [-2.067, 4.155, -5.862], [-2.036, 8.317, -5.931], [-2.078, 10.389, -4.298], [-6.233, 6.233, -4.298], [-6.233, 10.389, -4.298], [2.078, 6.233, -4.298], [2.078, 10.389, -4.298], [-2.078, 6.233, -4.298], [0.0, 10.389, -2.695], [-4.156, 6.233, -2.695], [-4.156, 10.389, -2.695], [-4.156, 14.545, -2.695], [0.0, 2.078, -2.695], [0.0, 6.233, -2.695], [0.0, 12.467, -1.348], [-4.156, 8.311, -1.348], [-4.156, 12.467, -1.348], [0.0, 0.0, -1.348], [0.0, 4.156, -1.348], [0.0, 8.311, -1.348], [-2.078, 12.467, 0.0], [-6.233, 8.311, 0.0], [-6.233, 12.467, 0.0], [2.078, 8.311, 0.0], [-2.078, 4.156, 0.0], [-2.078, 8.311, 0.0], [-2.078, 10.389, 1.603], [-6.233, 6.233, 1.603], [-6.233, 10.389, 1.603], [2.078, 6.233, 1.603], [2.078, 10.389, 1.603], [-2.078, 6.233, 1.603], [0.0, 10.389, 3.206], [-4.156, 6.233, 3.206], [-4.156, 10.389, 3.206], [-4.156, 14.545, 3.206], [0.0, 2.078, 3.206], [0.0, 6.233, 3.206], [0.0, 12.467, 4.554], [-4.156, 8.311, 4.554], [-4.156, 12.467, 4.554], [0.0, 0.0, 4.554], [0.0, 4.156, 4.554], [0.0, 8.311, 4.554], [-2.101, 12.454, 5.954], [-6.236, 8.301, 5.94], [-6.2, 12.386, 5.897], [2.077, 8.274, 5.872], [-2.093, 4.106, 5.868], [-2.081, 8.443, 5.883], [-2.261, 6.288, 7.286], [2.003, 6.167, 7.424], [-2.053, 2.011, 7.477], [-2.121, 14.534, 7.561], [-6.084, 10.356, 7.578], [-2.105, 10.43, 7.66], [-0.204, 6.154, 8.84], [0.047, 2.133, 9.02], [0.09, 10.54, 9.148], [-4.143, 6.274, 9.08], [-4.307, 14.72, 9.276], [-4.116, 10.302, 9.347], [-3.322, 4.321, 10.381], [-0.528, 4.15, 10.32], [-4.413, 12.48, 10.432], [-8.07, 8.644, 10.614], [1.435, 6.957, 10.708], [-4.111, 7.993, 11.239], [0.154, 9.768, 11.461], [1.755, 4.278, 11.669], [2.473, 9.133, 12.217], [-1.081, 7.721, 12.233], [-6.517, 8.566, 12.436], [-3.963, 5.552, 12.504], [-3.213, 12.523, 12.508], [-4.475, 15.011, 13.344], [-2.841, 3.343, 13.411], [-2.019, 10.202, 13.445], [0.183, 5.312, 13.46], [-5.115, 11.623, 14.355], [0.076, 1.636, 14.367], [0.82, 8.405, 14.452], [-1.63, 13.458, 14.541], [-2.549, 6.774, 14.53], [-3.782, 9.151, 15.412], [2.109, 5.816, 15.461], [-0.374, 10.818, 15.552], [-1.214, 4.124, 15.522], [-7.035, 7.489, 15.588], [3.118, 7.985, 16.112], [-2.759, 11.311, 16.122], [-6.066, 9.643, 16.135], [-0.248, 6.351, 16.149], [-3.522, 4.649, 16.187], [-3.943, 13.694, 17.204], [1.92, 10.366, 17.195], [-4.75, 7.05, 17.248], [1.065, 3.739, 17.172], [-1.45, 8.745, 17.195], [1.515, 6.976, 18.292], [-0.989, 11.961, 18.323], [-7.629, 8.636, 18.317], [-1.791, 5.311, 18.336], [-4.321, 10.306, 18.3], [0.305, 9.384, 19.365], [-2.193, 14.365, 19.386], [-0.518, 2.743, 19.37], [-3.006, 7.728, 19.378], [-5.522, 12.706, 19.374], [-2.026, 9.901, 19.989], [-4.522, 14.874, 19.996], [-2.852, 3.239, 19.989], [-5.349, 8.229, 19.997], [0.48, 4.912, 19.995], [-3.24, 12.301, 21.05], [2.589, 8.976, 21.051], [-4.052, 5.656, 21.053], [-6.57, 10.633, 21.061], [-0.715, 7.327, 21.066], [2.21, 5.558, 22.173], [-0.273, 10.548, 22.156], [-6.937, 7.222, 22.168], [-1.109, 3.898, 22.156], [-3.588, 8.897, 22.147]]}}, {"contact_face": "(021)", "contact_strains_percent": [0.1, -1.8], "area_angstrom2": 103.6, "formula": "Al24As55In24Lu43Si32", "electron_barrier_eV": 0.03, "hole_barrier_eV": 1.33, "interface_energy_J_per_m2": 0.04, "depth_of_the_deepest_atom_whose_bonding_differs_from_the_bulks_angstrom": 5.8, "k_mesh": [4, 2, 1], "largest_force_eV_per_angstrom": 0.115, "relaxation_settled": true, "thickest_mixed_layer_angstrom": 2.4, "contact_atoms": 75, "contact_atoms_over_3.6_angstrom_from_the_semiconductors": 52, "structure_from_the_learned_potential": {"lattice_angstrom": [[8.311, 0.0, 0.0], [0.0, 12.467, 0.0], [1.955, -5.778, 40.116]], "species": ["Lu", "Lu", "Lu", "Lu", "Lu", "Lu", "Lu", "Lu", "Si", "Si", "Si", "Si", "Si", "Si", "Si", "Si", "Lu", "Lu", "Lu", "Lu", "Lu", "Lu", "Lu", "Lu", "As", "As", "As", "As", "As", "As", "In", "Lu", "Lu", "In", "In", "In", "In", "As", "As", "As", "As", "As", "As", "In", "Al", "Al", "Al", "Al", "Al", "Al", "As", "As", "As", "As", "As", "As", "In", "In", "In", "In", "In", "In", "As", "As", "As", "As", "As", "As", "Al", "Al", "Al", "Al", "Al", "Al", "As", "As", "As", "As", "As", "As", "In", "In", "In", "In", "In", "In", "As", "As", "As", "As", "As", "As", "Al", "Al", "Al", "Al", "Al", "Al", "As", "As", "As", "As", "As", "As", "In", "In", "In", "In", "In", "In", "As", "As", "As", "As", "As", "As", "Al", "Al", "Al", "Al", "Al", "Al", "Lu", "As", "As", "As", "As", "As", "As", "As", "Lu", "Lu", "Lu", "Lu", "Lu", "Lu", "Lu", "Lu", "Si", "Si", "Si", "Si", "Si", "Si", "Si", "Si", "Lu", "Lu", "Lu", "Lu", "Lu", "Lu", "Lu", "Lu", "Si", "Si", "Si", "Si", "Si", "Si", "Si", "Si", "Lu", "Lu", "Lu", "Lu", "Lu", "Lu", "Lu", "Lu", "Si", "Si", "Si", "Si", "Si", "Si", "Si", "Si"], "cartesian_positions_angstrom": [[6.345, 7.783, -17.219], [2.192, 7.776, -17.22], [8.441, 1.591, -17.088], [4.262, 1.589, -17.1], [4.266, 10.667, -16.991], [8.436, 10.667, -16.988], [6.341, 4.367, -16.944], [2.191, 4.35, -16.936], [6.364, 12.255, -15.863], [2.192, 12.27, -15.844], [8.43, 5.966, -15.845], [4.25, 5.975, -15.843], [8.447, 8.379, -15.423], [4.249, 8.384, -15.42], [6.347, 2.122, -15.137], [2.2, 2.118, -15.041], [8.386, 3.747, -14.004], [6.35, 9.932, -14.162], [2.188, 9.973, -14.082], [4.286, 3.768, -13.976], [6.347, 6.684, -13.998], [4.293, 0.271, -13.896], [8.44, 0.326, -13.795], [2.17, 6.621, -13.929], [8.435, 8.366, -13.038], [4.241, 8.36, -13.033], [6.18, 4.881, -12.055], [6.355, 11.756, -12.19], [2.203, 11.935, -12.086], [2.156, 4.553, -12.069], [6.255, 2.022, -12.138], [2.952, 1.982, -11.316], [8.234, 4.155, -10.508], [2.182, 6.944, -10.296], [2.141, 9.944, -10.263], [6.17, 7.043, -10.311], [6.275, 9.94, -10.258], [7.89, 2.059, -8.754], [4.476, 2.074, -8.884], [8.31, 6.242, -8.702], [4.194, 6.31, -8.683], [8.354, 10.337, -8.678], [4.206, 10.344, -8.654], [2.05, 2.102, -8.014], [-0.11, -0.085, -7.335], [8.198, 4.191, -7.249], [8.323, 8.326, -7.246], [4.281, -0.025, -7.39], [4.283, 4.211, -7.425], [4.192, 8.312, -7.246], [6.225, -0.009, -5.897], [6.191, 4.168, -5.882], [6.258, 8.303, -5.898], [2.089, 0.048, -6.048], [2.11, 4.132, -6.027], [2.096, 8.303, -5.922], [6.233, 10.389, -4.298], [6.233, 2.078, -4.298], [6.233, 6.233, -4.298], [2.078, 10.389, -4.298], [2.078, 2.078, -4.298], [2.078, 6.233, -4.298], [0.0, 10.389, -2.695], [0.0, 2.078, -2.695], [0.0, 6.233, -2.695], [4.156, 10.389, -2.695], [4.156, 2.078, -2.695], [4.156, 6.233, -2.695], [0.0, 0.0, -1.348], [8.311, 4.156, -1.348], [8.311, 8.311, -1.348], [4.156, 0.0, -1.348], [4.156, 4.156, -1.348], [4.156, 8.311, -1.348], [6.233, 0.0, 0.0], [6.233, 4.156, 0.0], [6.233, 8.311, 0.0], [2.078, 0.0, 0.0], [2.078, 4.156, 0.0], [2.078, 8.311, 0.0], [6.233, 10.389, 1.603], [6.233, 2.078, 1.603], [6.233, 6.233, 1.603], [2.078, 10.389, 1.603], [2.078, 2.078, 1.603], [2.078, 6.233, 1.603], [0.0, 10.389, 3.206], [0.0, 2.078, 3.206], [0.0, 6.233, 3.206], [4.156, 10.389, 3.206], [4.156, 2.078, 3.206], [4.156, 6.233, 3.206], [0.0, 0.0, 4.554], [8.311, 4.156, 4.554], [8.311, 8.311, 4.554], [4.156, 0.0, 4.554], [4.156, 4.156, 4.554], [4.156, 8.311, 4.554], [6.233, 0.005, 5.888], [6.232, 4.149, 5.953], [6.233, 8.305, 5.942], [2.077, 0.001, 5.89], [2.077, 4.157, 5.943], [2.077, 8.272, 5.923], [2.072, 10.378, 7.444], [6.229, 10.412, 7.48], [2.072, 2.059, 7.499], [6.23, 2.049, 7.509], [6.227, 6.232, 7.533], [2.074, 6.223, 7.553], [4.136, 10.443, 9.026], [0.011, 10.443, 9.028], [4.15, 2.007, 9.082], [8.31, 2.008, 9.084], [8.281, 6.232, 9.338], [4.179, 6.232, 9.344], [4.141, 12.435, 10.488], [0.016, 12.436, 10.49], [4.203, 8.562, 10.539], [8.249, 8.56, 10.539], [8.219, 3.918, 10.58], [4.237, 3.913, 10.582], [2.07, 6.244, 11.18], [6.234, 12.208, 11.739], [2.08, 12.409, 11.766], [2.074, 8.806, 11.96], [6.227, 8.944, 11.983], [6.226, 3.495, 11.989], [2.072, 3.709, 11.998], [6.227, 6.346, 12.725], [0.004, 7.986, 13.868], [4.133, 7.984, 13.869], [2.067, 1.669, 13.875], [6.22, 1.585, 13.884], [8.265, 4.583, 13.901], [4.189, 4.583, 13.903], [2.07, 10.808, 14.017], [6.225, 10.799, 14.119], [2.07, 6.174, 14.986], [0.004, 12.4, 15.16], [4.131, 12.4, 15.162], [6.227, 6.178, 15.186], [8.303, 2.332, 15.681], [4.145, 2.332, 15.683], [2.069, 8.494, 15.782], [6.227, 8.531, 15.802], [2.069, 3.927, 16.843], [6.225, 3.904, 16.856], [8.314, 10.136, 16.874], [4.135, 10.135, 16.874], [4.116, 6.717, 17.043], [0.023, 6.718, 17.044], [2.068, 0.513, 17.082], [6.225, 0.505, 17.085], [2.069, 8.341, 18.213], [6.224, 8.321, 18.203], [4.145, 2.124, 18.196], [8.303, 2.125, 18.195], [2.07, 10.704, 18.793], [6.225, 10.695, 18.787], [4.148, 4.478, 18.774], [8.306, 4.478, 18.775], [2.071, 6.087, 19.921], [6.226, 6.084, 19.92], [4.148, 12.309, 19.925], [8.3, 12.31, 19.926], [2.067, 2.676, 20.094], [6.225, 2.677, 20.095], [4.146, 8.907, 20.111], [8.302, 8.909, 20.108], [2.068, 10.498, 21.251], [6.222, 10.498, 21.246], [4.146, 4.299, 21.224], [8.306, 4.305, 21.23], [2.071, 0.387, 21.816], [6.222, 0.388, 21.817], [4.148, 6.669, 21.837], [8.309, 6.676, 21.837]]}, "structure_relaxed_in_r2scan": {"lattice_angstrom": [[8.311, 0.0, 0.0], [0.0, 12.467, 0.0], [1.961, -5.783, 40.135]], "species": ["Lu", "Lu", "Lu", "Lu", "Lu", "Lu", "Lu", "Lu", "Si", "Si", "Si", "Si", "Si", "Si", "Si", "Si", "Lu", "Lu", "Lu", "Lu", "Lu", "Lu", "Lu", "Lu", "As", "As", "As", "As", "As", "As", "In", "Lu", "Lu", "In", "In", "In", "In", "As", "As", "As", "As", "As", "As", "In", "Al", "Al", "Al", "Al", "Al", "Al", "As", "As", "As", "As", "As", "As", "In", "In", "In", "In", "In", "In", "As", "As", "As", "As", "As", "As", "Al", "Al", "Al", "Al", "Al", "Al", "As", "As", "As", "As", "As", "As", "In", "In", "In", "In", "In", "In", "As", "As", "As", "As", "As", "As", "Al", "Al", "Al", "Al", "Al", "Al", "As", "As", "As", "As", "As", "As", "In", "In", "In", "In", "In", "In", "As", "As", "As", "As", "As", "As", "Al", "Al", "Al", "Al", "Al", "Al", "Lu", "As", "As", "As", "As", "As", "As", "As", "Lu", "Lu", "Lu", "Lu", "Lu", "Lu", "Lu", "Lu", "Si", "Si", "Si", "Si", "Si", "Si", "Si", "Si", "Lu", "Lu", "Lu", "Lu", "Lu", "Lu", "Lu", "Lu", "Si", "Si", "Si", "Si", "Si", "Si", "Si", "Si", "Lu", "Lu", "Lu", "Lu", "Lu", "Lu", "Lu", "Lu", "Si", "Si", "Si", "Si", "Si", "Si", "Si", "Si"], "cartesian_positions_angstrom": [[6.338, 7.777, -17.18], [2.184, 7.77, -17.188], [8.433, 1.584, -17.086], [4.256, 1.589, -17.098], [4.261, 10.688, -16.984], [8.43, 10.677, -16.988], [6.341, 4.367, -16.984], [2.184, 4.354, -16.976], [6.36, 12.249, -15.839], [2.185, 12.266, -15.817], [8.424, 5.958, -15.815], [4.246, 5.958, -15.81], [8.437, 8.39, -15.374], [4.236, 8.398, -15.375], [6.341, 2.133, -15.147], [2.195, 2.126, -15.039], [8.381, 3.761, -13.999], [6.346, 9.912, -14.126], [2.172, 9.953, -14.035], [4.269, 3.775, -13.968], [6.339, 6.698, -13.98], [4.298, 0.266, -13.882], [8.426, 0.334, -13.776], [2.17, 6.644, -13.917], [8.429, 8.341, -12.944], [4.235, 8.352, -12.955], [6.162, 4.852, -12.045], [6.364, 11.763, -12.16], [2.19, 11.963, -12.072], [2.158, 4.523, -12.065], [6.261, 2.014, -12.127], [2.987, 1.99, -11.305], [8.228, 4.147, -10.537], [2.19, 6.945, -10.374], [2.137, 9.923, -10.299], [6.172, 7.061, -10.382], [6.279, 9.934, -10.253], [7.871, 2.076, -8.742], [4.515, 2.077, -8.869], [8.315, 6.248, -8.721], [4.195, 6.302, -8.705], [8.363, 10.355, -8.663], [4.194, 10.356, -8.648], [2.051, 2.105, -8.045], [-0.097, -0.072, -7.321], [8.209, 4.197, -7.252], [8.331, 8.325, -7.265], [4.266, -0.025, -7.382], [4.276, 4.219, -7.433], [4.181, 8.305, -7.267], [6.224, -0.005, -5.88], [6.194, 4.168, -5.874], [6.256, 8.303, -5.895], [2.088, 0.03, -6.012], [2.109, 4.141, -6.006], [2.094, 8.3, -5.903], [6.233, 10.389, -4.298], [6.233, 2.078, -4.298], [6.233, 6.233, -4.298], [2.078, 10.389, -4.298], [2.078, 2.078, -4.298], [2.078, 6.233, -4.298], [0.0, 10.389, -2.695], [0.0, 2.078, -2.695], [0.0, 6.233, -2.695], [4.156, 10.389, -2.695], [4.156, 2.078, -2.695], [4.156, 6.233, -2.695], [0.0, 0.0, -1.348], [8.311, 4.156, -1.348], [8.311, 8.311, -1.348], [4.156, 0.0, -1.348], [4.156, 4.156, -1.348], [4.156, 8.311, -1.348], [6.233, 0.0, 0.0], [6.233, 4.156, 0.0], [6.233, 8.311, 0.0], [2.078, 0.0, 0.0], [2.078, 4.156, 0.0], [2.078, 8.311, 0.0], [6.233, 10.389, 1.603], [6.233, 2.078, 1.603], [6.233, 6.233, 1.603], [2.078, 10.389, 1.603], [2.078, 2.078, 1.603], [2.078, 6.233, 1.603], [0.0, 10.389, 3.206], [0.0, 2.078, 3.206], [0.0, 6.233, 3.206], [4.156, 10.389, 3.206], [4.156, 2.078, 3.206], [4.156, 6.233, 3.206], [0.0, 0.0, 4.554], [8.311, 4.156, 4.554], [8.311, 8.311, 4.554], [4.156, 0.0, 4.554], [4.156, 4.156, 4.554], [4.156, 8.311, 4.554], [6.233, 0.009, 5.877], [6.233, 4.162, 5.932], [6.233, 8.297, 5.923], [2.078, 0.008, 5.87], [2.077, 4.17, 5.927], [2.078, 8.262, 5.901], [2.076, 10.373, 7.424], [6.231, 10.405, 7.479], [2.075, 2.069, 7.496], [6.23, 2.064, 7.509], [6.23, 6.232, 7.569], [2.077, 6.227, 7.586], [4.128, 10.429, 8.988], [0.022, 10.429, 8.987], [4.148, 2.035, 9.06], [8.312, 2.034, 9.059], [8.307, 6.241, 9.337], [4.155, 6.241, 9.338], [4.113, 12.437, 10.445], [0.037, 12.436, 10.446], [4.197, 8.556, 10.542], [8.261, 8.555, 10.538], [8.249, 3.941, 10.593], [4.208, 3.94, 10.596], [2.076, 6.266, 11.353], [6.23, 12.176, 11.662], [2.075, 12.434, 11.725], [2.07, 8.882, 11.932], [6.231, 9.201, 11.9], [6.229, 3.331, 11.906], [2.069, 3.657, 11.995], [6.226, 6.348, 12.814], [-0.053, 7.994, 13.845], [4.196, 7.995, 13.844], [2.07, 1.65, 13.871], [6.229, 1.532, 13.881], [8.223, 4.561, 13.864], [4.23, 4.562, 13.864], [2.071, 10.827, 13.985], [6.228, 10.833, 14.154], [2.071, 6.168, 14.943], [0.012, 12.418, 15.112], [4.13, 12.419, 15.111], [6.226, 6.156, 15.234], [8.305, 2.346, 15.677], [4.147, 2.344, 15.675], [2.07, 8.472, 15.74], [6.225, 8.532, 15.806], [2.07, 3.906, 16.865], [6.226, 3.891, 16.892], [8.326, 10.109, 16.87], [4.125, 10.109, 16.869], [4.104, 6.724, 17.074], [0.037, 6.724, 17.075], [2.07, 0.522, 17.061], [6.225, 0.515, 17.057], [2.069, 8.328, 18.224], [6.227, 8.314, 18.22], [4.145, 2.111, 18.241], [8.307, 2.111, 18.24], [2.069, 10.707, 18.785], [6.224, 10.687, 18.771], [4.145, 4.47, 18.801], [8.306, 4.469, 18.8], [2.072, 6.071, 19.962], [6.227, 6.062, 19.953], [4.15, 12.295, 19.947], [8.299, 12.298, 19.948], [2.07, 2.689, 20.118], [6.227, 2.682, 20.117], [4.146, 8.919, 20.094], [8.304, 8.921, 20.092], [2.069, 10.5, 21.247], [6.225, 10.496, 21.251], [4.147, 4.308, 21.269], [8.308, 4.312, 21.269], [2.068, 0.387, 21.841], [6.221, 0.385, 21.845], [4.148, 6.666, 21.859], [8.306, 6.672, 21.855]]}}], "notes_on_the_results": {"notes": ["in cells 1 and 2 the two interfaces together are rich in the semiconductor's anions, as the search could choose among a face's endings and add atoms; a real contact with fewer to draw on could have another barrier", "the relaxation of cell 1 stopped before it had settled, so those values aren't a fully relaxed interface's", "at electron barriers under 0.08 eV the Fermi level is inside r²SCAN's own conduction band, whose electrons may hold the barrier up", "in all of its cells the two crystals have mixed, so the interface isn't abrupt: the barrier there is that of the mixed layer found, and not of the contact's own crystal and face, and the interface energy includes the heat of that reaction, as far as this thin cell and short search let it go", "the search could add or remove atoms at the chemical potentials given, as if from a reservoir, and the interface energy includes what that gained; had the two crystals been their only source, with pure elements left over or the alloy's proportions shifted, the same cells would give 1.01 J/m², or less if those elements reacted in turn", "along (001) this ordered alloy is a stack of pure planes, and the search tried only three of each face's four endings, so which parent compound's layer meets the contact, and a surplus of up to a plane, may come from that limit or from only a slight preference"]}, "run_times": ["structure search with the learned potential PET-MAD, 5 runs (113 to 178 atoms): 606 to 953 s each on 16 vCPUs (AMD EPYC).", "r²SCAN relaxation in our DFT code, 2 runs (174 to 178 atoms): 1,750 to 4,361 s each on 16 vCPUs (AMD EPYC, Intel Xeon).", "r²SCAN single point in our DFT code, 2 runs (174 to 178 atoms): 216 to 505 s each on 60 vCPUs (AMD EPYC, Intel Xeon)."]}